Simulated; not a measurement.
{"formula": "Cs3TiBr7", "space_group": "P4/mbm", "property": "orbital make-up of the electronic states", "method": {"name": "r²SCAN+rVV10, with Löwdin's projections of the states", "program": "our DFT code", "known_error": "In our tests on 61 crystals, our DFT code and VASP agreed within 0.05 eV on a centre and 1 point on a share nine times in ten, but another choice of orbitals often changes a share by 10 to 60% of itself, and typically moves a centre by 0.1 eV, or by 0.3 for an early metal's d and 0.7 for a metal's p."}, "notes": ["Our DFT code projects the states on free atoms' orbitals, made orthogonal by Löwdin's method, and our own script averages over energy, so counts and shares are approximate.", "A shell's centre is the mean energy of the middle 80% of its filled states, over all its element's atoms, and its marks are the means around their 10% and 90% points. Its count includes its share of the bonds, so a formally empty shell has one too.", "Energies are from the valence-band top, and states are counted down to −17 eV. A shell may have gaps between its marks, so its centre is a mean and needn't be a level. Weight in a distant band can pull a mark far out, and the centre too.", "The shares of the highest filled and the lowest empty state are means over any states that are degenerate with them. Those within 0.3 eV can differ, since a flatter band nearby can outweigh that state.", "The rest of the states lies in shells that aren't named, such as most elements' outer s, or in no orbital, as between the atoms. Most metals' empty p shells aren't projected on, so their neighbours' counts and shares take in part of that weight.", "The empty d shell of Cs isn't projected on, so the other atoms' shares take in part of that weight.", "These states are calculated without spin–orbit coupling, which would split Br 4p and Cs 5p.", "The remaining notes are on the crystal's structure and ground state.", "The gap of a halide in r²SCAN+rVV10 is typically 25 to 35% too narrow, by our tests."], "values": {"filled_shells": {"Cs 5p": {"electrons_per_atom": 6.0, "centre_eV": -6.74, "lower_mark_eV": -7.0, "upper_mark_eV": -6.5}, "Ti 3d": {"electrons_per_atom": 2.5, "centre_eV": null, "lower_mark_eV": null, "upper_mark_eV": -1.9}, "Br 4p": {"electrons_per_atom": 5.5, "centre_eV": -1.45, "lower_mark_eV": -3.0, "upper_mark_eV": -0.2}}, "shares_within_0.3_eV_of_the_valence_band_top_percent": {"Br 4p": 97, "the rest": 3}, "shares_within_0.3_eV_of_the_conduction_band_bottom_percent": {"Ti 3d": 81, "Br 4p": 16, "the rest": 2}, "shares_of_the_highest_filled_state_percent": {"Br 4p": 98, "the rest": 2}, "shares_of_the_lowest_empty_state_percent": {"Ti 3d": 83, "Br 4p": 13, "the rest": 4}}, "structure": {"cell": {"a": 10.407, "c": 7.462}, "sites": [["Cs", "2a", 0, 0, 0], ["Cs", "4h", 0.1756, 0.6756, 0.5], ["Ti", "2d", 0, 0.5, 0], ["Br", "2b", 0, 0, 0.5], ["Br", "4g", 0.1697, 0.6697, 0], ["Br", "8k", 0.38, 0.88, 0.2388]], "relaxed_in": "r²SCAN+rVV10", "starting_structure": "a calculated one from the Alexandria database"}, "ground_state": {"method": "r²SCAN+rVV10", "program": "our DFT code", "energy_above_hull_meV_per_atom": 44, "magnetic_order": "none"}, "notes_on_the_results": {"notes": ["Part of Ti 3d lies far down, among the s bands, which pull its lower mark down to −6.5 eV, and can pull its centre too, which comes out at −2.61 eV, so neither is given as a value.", "The highest energy at which Cs 5p holds most of the states is −6.52 eV, and the next band begins 2.75 eV above that."]}, "run_times": {"this_property": ["Our DFT code, r²SCAN+rVV10 single point with density of states (22 atoms, 36 k-points, 288-point k-mesh for the density of states): 1.8 min on 16 vCPUs (Intel Xeon)."]}}